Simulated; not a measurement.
{"formula": "Ba2H3F", "space_group": "Pmc2_1", "property": "relaxed structure and formation energy", "method": {"name": "r²SCAN", "program": "dft", "known_error": "On compounds other than oxides and halides in our tests, it missed measured formation enthalpies by 0.06 eV per atom and volumes by 1.6% on average. Its competing phases and elements may have used any of our builds. Put on one zero, their energies agreed within 0.13 meV per atom in nine of ten, but about one magnetic run in fifty ended in another state."}, "notes": ["A learned potential took the relaxation's first steps, and DFT finished it. No distortion of lower symmetry was looked for, except any that an order of spins or orbitals brings, so the crystal may be unstable against one.", "The hull is built from a list of measured and predicted phases of these elements, in the same method. Most of those were relaxed by a learned potential and then loosely by DFT, which in a few left the potential's cell as it was.", "The formation energy leaves out zero-point energy, which matters with so much hydrogen.", "A label such as Ba1 counts that element's sites, in the structure's order.", "The formation energy is relative to bcc Ba, H₂ molecules and F₂ molecules.", "Our list of phases has no other structure of this formula, so none was compared.", "The gap in r²SCAN is typically 20 to 30% too narrow, by our tests."], "values": {"formation_energy_eV_per_atom": -1.504, "energy_above_hull_meV_per_atom": 19, "cohesive_energy_eV_per_atom": 3.5, "band_gap_eV": 4.04, "gap_is_direct": false, "least_direct_gap_eV": 4.17, "density_g_per_cm3": 4.58, "volume_Å3_per_atom": 17.91, "magnetic_order": "none", "dimensions_of_bonding": 3, "is_polar": true, "nearest_neighbours_Å": {"Ba–H": 2.58, "Ba–F": 2.71}, "neighbours": {"Ba1": "5 H at 2.58 to 2.77 Å and 4 F (2 at 2.83 and 2 at 2.96 Å)", "Ba2": "8 H at 2.59 to 2.98 Å and 1 F at 2.71 Å", "H1": "4 Ba (1 at 2.58, 2 at 2.59 and 1 at 2.62 Å)", "H2": "5 Ba (1 at 2.77, 2 at 2.85 and 2 at 2.98 Å)", "H3": "4 Ba (3 at 2.61 and 1 at 2.64 Å)", "F": "5 Ba (1 at 2.71, 2 at 2.83 and 2 at 2.96 Å)"}, "shortest_distances_of_other_pairs_Å": {"Ba–Ba": 3.92}, "lowest_mixture_of_other_formulas": [{"formula": "BaH2", "space_group": "Pnma", "share_of_atoms": 0.75, "formation_energy_eV_per_atom": -0.637, "structure_is_from": "the Materials Project"}, {"formula": "BaF2", "space_group": "Fm-3m", "share_of_atoms": 0.25, "formation_energy_eV_per_atom": -4.183, "structure_is_from": "the Materials Project"}], "energy_above_that_mixture_meV_per_atom": 19}, "structure": {"cell": {"a": 4.058, "b": 7.889, "c": 6.715}, "sites": [["Ba", "2a", 0, 0.1286, 0], ["Ba", "2b", 0.5, 0.3647, 0.4908], ["H", "2a", 0, 0.1828, 0.3846], ["H", "2a", 0, 0.4256, 0.7796], ["H", "2b", 0.5, 0.318, 0.1013], ["F", "2b", 0.5, 0.0768, 0.7117]], "relaxed_in": "r²SCAN", "before_relaxation": {"source": "a calculated one from the Alexandria database", "space_group": "Pmc2_1", "cell": {"a": 4.107, "b": 7.912, "c": 6.796}, "sites": [["Ba", "2a", 0, 0.1325, 0], ["Ba", "2b", 0.5, 0.3631, 0.4875], ["H", "2a", 0, 0.182, 0.3834], ["H", "2a", 0, 0.4274, 0.7766], ["H", "2b", 0.5, 0.3203, 0.1004], ["F", "2b", 0.5, 0.0781, 0.7135]]}}, "notes_on_the_results": {"notes": ["Through its 5 H and 4 F, Ba1 shares faces with 4 Ba, edges with 8 Ba, and corners with 4 Ba. Through its 8 H and 1 F, Ba2 shares faces with 4 Ba, edges with 8 Ba, and corners with 4 Ba.", "The relaxed crystal is itself among the listed phases, one from Alexandria.", "No moments survive from a start with parallel spins.", "The band gap is indirect, from the zone-boundary point k = (0, 0.5, 0) to a point near k = (0, 0.5, 0.41). The least direct gap lies at a point near k = (0, 0.5, 0.33). Here k is in the reciprocal axes of the conventional cell."]}, "run_times": {"relaxation_and_ground_state": ["The learned potential PET-MAD, first guess at the structure, which DFT may not use (12 atoms): 13 s on 4 vCPUs (AMD EPYC).", "r²SCAN single point, 2 runs (12 atoms): 8 s (200 k-points) and 11 s (54 k-points, spin-polarised) on 4 vCPUs (AMD EPYC).", "r²SCAN relaxation (12 atoms, 54 k-points, 5 steps): 7 s on 4 vCPUs (AMD EPYC).", "r²SCAN single point with band energies (12 atoms, 54 k-points, bands at 85 k-points): 11 s on 16 vCPUs (Intel Xeon).", "r²SCAN single point with band energies, 2 runs (12 atoms, 54 k-points): 9 s (bands at 7 k-points) and 13 s (bands at 45 k-points) on 4 vCPUs (AMD EPYC).", "Together these used 7.0 vCPU-minutes."]}}